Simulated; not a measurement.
{"formula": "Zn6InGa2", "space_group": "P4/mmm", "property": "electric field gradients and quadrupole couplings", "method": {"name": "r²SCAN", "program": "dft", "known_error": "In our tests on 74 crystals, 83 quadrupole couplings of various elements lay typically 10% from the measured ones, and within 25% four times in five, though small ones can be far off."}, "notes": ["The gradients are for atoms at rest. Vzz is the tensor's principal value of largest size. A coupling is the size of eQVzz/h, for the isotope's tabulated quadrupole moment Q (Stone, IAEA, INDC(NDS)-0833, 2021). A site's number counts its element's sites in the structure's order.", "Spin–orbit coupling is left out, which can move the gradients at and beside In. In our tests it moved some heavy elements' by next to nothing, and Bi's in Bi₂Se₃ by over half."], "caution": "Some of these results are doubtful; see the notes after them.", "values": {"sites": {"Zn1": {"Vzz_1e21_V_per_m2": -1.42, "asymmetry": 0.0, "isotope": "67Zn", "quadrupole_coupling_size_MHz": 4.19, "highest_NQR_line_MHz": 1.26}, "Zn2": {"Vzz_1e21_V_per_m2": 1.12, "asymmetry": 0.0, "isotope": "67Zn", "quadrupole_coupling_size_MHz": 3.3, "highest_NQR_line_MHz": 0.989}, "Zn3": {"Vzz_1e21_V_per_m2": -1.12, "asymmetry": 0.7, "isotope": "67Zn", "quadrupole_coupling_size_MHz": 3.31, "highest_NQR_line_MHz": 0.92}, "In": {"Vzz_1e21_V_per_m2": 5.35, "asymmetry": 0.0, "isotope": "115In", "quadrupole_coupling_size_MHz": 99.9, "highest_NQR_line_MHz": 16.7}, "Ga": {"Vzz_1e21_V_per_m2": -2.38, "asymmetry": 0.0, "Vzz_axis": "along c (towards a neighbouring Ga)", "isotope": "69Ga", "quadrupole_coupling_size_MHz": 9.82, "highest_NQR_line_MHz": 4.91}}}, "structure": {"cell": {"a": 3.959, "c": 9.639}, "sites": [["Zn", "1a", 0, 0, 0], ["Zn", "1c", 0.5, 0.5, 0], ["Zn", "4i", 0, 0.5, 0.1899], ["In", "1b", 0, 0, 0.5], ["Ga", "2h", 0.5, 0.5, 0.3665]], "relaxed_in": "r²SCAN", "starting_structure": "a calculated one from the Alexandria database"}, "ground_state": {"method": "r²SCAN", "program": "dft", "energy_above_hull_meV_per_atom": 60, "magnetic_order": "none"}, "notes_on_the_results": {"notes": ["By Löwdin's projections, Ga's p orbital along the axis of Vzz holds 0.95 electrons, and the two across it 0.88 each on average. These counts move charge from anions to cations, so they compare only between sites with like neighbours, and to about 0.03 electron. In our tests an imbalance of under 0.2 electron followed the gradient poorly.", "At Zn1, Zn2, Zn3 and In, a coarser mesh of k-points may change the gradient by up to a quarter, or by 0.04 × 10²¹ V/m² where it is small."]}, "run_times": {"this_property": ["r²SCAN single point with electric field gradients (9 atoms, 2,700 k-points): 17 s on 16 vCPUs (AMD EPYC).", "r²SCAN single point with electric field gradients (9 atoms, 1,280 k-points): 31 s on 4 vCPUs (AMD EPYC).", "r²SCAN single point (9 atoms, 588 k-points): 24 s on 4 vCPUs (AMD EPYC).", "Together these used 8.2 vCPU-minutes."]}}